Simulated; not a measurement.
{"formula": "LiCu2PSe4", "space_group": "I-42m", "property": "effective masses", "method": {"name": "r²SCAN without spin–orbit coupling or phonons, as the bare bands' conductivity masses, averaged over each edge's carriers at 300 K", "program": "The DFT code and BoltzTraP2 26.3.1", "known_error": "In our tests against HSE06 with spin–orbit coupling, r²SCAN's mean masses were 8% off for the electrons of 12 semiconductors and 13% off for the holes of nine, which were mostly too light."}, "notes": ["A carrier's mass is the harmonic mean over directions.", "The distance to the next band is the least at one k-point, among the states within 0.1 eV of the edge.", "Spin–orbit coupling splits a degenerate valence top, and can make the holes' density-of-states mass lighter.", "Coordinates of k are in the reciprocal axes of the conventional cell.", "The remaining notes are on the crystal's structure and ground state.", "r²SCAN puts Cu's and Ag's filled d levels too high, so such a compound's gap is typically 0.6 to 1.1 eV too narrow, and can close."], "structure": {"cell": {"a": 5.736, "c": 10.322}, "sites": [["Li", "2a", 0, 0, 0], ["Cu", "4d", 0, 0.5, 0.25], ["P", "2b", 0, 0, 0.5], ["Se", "8i", 0.2254, 0.2254, 0.3726]], "relaxed_in": "r²SCAN", "starting_structure": "a calculated one from the Alexandria database"}, "values": {"electron_mass_mₑ": 1.2, "electron_masses_by_direction_mₑ": {"in the ab plane": 0.85, "along c": 9.9}, "electron_density_of_states_mass_mₑ": 2.4, "effective_density_of_conduction_states_at_300_K_per_cm3": 9.5e+19, "conduction_bottom_at": "zone-boundary point k = (0.5, 0.5, 0)", "distance_to_the_next_conduction_band_eV": 0.59, "hole_mass_mₑ": 0.77, "hole_masses_by_direction_mₑ": {"in the ab plane": 0.85, "along c": 0.64}, "hole_density_of_states_mass_mₑ": 2.2, "effective_density_of_valence_states_at_300_K_per_cm3": 8e+19, "valence_top_at": "Γ", "distance_to_the_next_valence_band_eV": 0.0}, "ground_state": {"method": "r²SCAN", "program": "dft", "energy_above_hull_meV_per_atom": 8, "magnetic_order": "none"}, "notes_on_the_results": {"notes": ["Two bands meet at the valence top, to within 5 meV."]}, "run_times": {"this_property": ["r²SCAN single point with band energies (8 atoms, 75 k-points, bands at 38 k-points): 21 s on 4 vCPUs (Intel Xeon).", "r²SCAN single point with band energies, 5 runs (8 atoms, 75 k-points): from 15 s (bands at 202 k-points) to 38 s (bands at 320 k-points) on 16 vCPUs (Intel Xeon), summing to 2.0 min.", "BoltzTraP2, band interpolation and Boltzmann transport (8 atoms, 4 bands, 721 irreducible k-points): 20 s on 4 vCPUs (AMD EPYC).", "Together these used 35 vCPU-minutes."]}}